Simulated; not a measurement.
{"title": "Diffusion of C through RuO₂, as an interstitial", "series": ["C in conducting borides, oxides and phosphides, between the sites", "Light impurities in RuO₂, between the sites"], "method": "Plane-wave PAW DFT in VASP 6.6.1, in a neutral periodic cell of the ideal crystal, of fixed size, with no spin–orbit coupling. The supercells have no spin, though PBEsol tested the guest's main structures for a moment. The learned potentials PET-MAD-S 1.6 and PET-OMat-S 1.0 proposed structures and shaped the optimiser's steps, and give none of the values. r²SCAN relaxed them with quicker settings: a coarse 2×2×2 k-mesh, a smearing of 0.2 eV, a cutoff of 400 eV, and softer PAW datasets, some with fewer semicore shells. Those also gave the guest's force constants, by central differences with the host held still. Its final energies are single points at 500 eV, with the recommended or harder datasets, on a 5×5×5 mesh in the coarse mesh's density (Harris's energy), extrapolated from a smearing of 0.1 eV to none. For those each structure was given any symmetry that it had within 0.1 Å, and stretched to those datasets' lattice, which was relaxed at 800 eV. r²SCAN+rVV10, PBEsol and RPBE gave single points at those structures on the coarse mesh, stretched to each one's own lattice (for r²SCAN+rVV10 only to first order, by the pressure), and take r²SCAN's correction for the mesh and its force constants. Each relaxed its own gases and elements.", "search": "Between them the potentials found 64 forms and tried 172 paths. r²SCAN's runs on those that could matter numbered 82 for single points, 6 for relaxations and 12 for searches for saddles. Each new saddle that converged was followed down to its ends. Twenty random cases were searched again, harder and from another seed but with the same potentials. They gave no path that was over 0.02 eV (1%) lower. The guest may push out a host atom that stays near, but the crystal has no other defect. In a real film, grain boundaries are often much faster than the lattice.", "definitions": "A migration barrier is the highest saddle of the lowest path found on which the guest can travel without end in those directions, over its lowest form. Directions are on the conventional cell's three axes. The diffusivity is a lone interstitial's, from harmonic transition-state theory for each hop found, summed over the crystal's network of them. It counts only the guest's own vibrations, and leaves out the host's, tunnelling, recrossing, expansion, melting and changes of phase. The theory fails where a barrier is under a few kT, and an error of 0.1 eV is 0.75 decades at 400 °C. The activation energy and D₀ are those of the tangent to ln D against 1/kT. The permeability is the interstitials' steady flux times a film's thickness, with 1 bar of each named gas on one side and no guest on the other. It assumes a dilute solution, surfaces in equilibrium with the gases, and that no compound of the guest forms, so under a reactive gas it's only a coefficient, to be scaled down to the guest's real activity. A relaxation volume is the defect's swelling of the crystal at a fixed shape: the rise in the cell's pressure times its volume, over the bulk modulus for an even scaling of the perfect crystal. A free crystal's can differ much where the crystal is anisotropic or its atoms shift under pressure, and a small one even in sign. The strain energy is roughly what the even swelling would release, and hasn't been taken off.", "known_errors": "The main method was set against measurements of B, C, N or O in compounds: 1 of its activation energies was off by 8% (0.17 eV too high). That had too few cases for a verdict. Any other quantity here is unchecked. In tests, a still finer mesh moved barriers by up to 0.04 eV (3%) in eight cases, harder datasets at 600 eV by up to 0.01 eV (1%) in six, and a self-consistent density by as much in five. The fine mesh's own correction can be 0.2 eV (about 10%), so the path that the coarse one chose may not be quite the lowest. The cell's size wasn't tested. Relaxation volumes come from the coarse mesh, and were up to 12% off for five interstitials, and probably about 20% for copper's vacancy, though one doubtful test gave 50%. A hop that seemed to lie well under the highest had only one single point, which can miss its top.", "doubts": ["In tests with spin in another program, r²SCAN gave this crystal moments, alone or around a vacancy, which are probably an error of that functional. These runs leave them out.", "Some of these results are doubtful; see the notes after them."], "host": {"name": "RuO₂", "structure": "rutile", "space_group": "P4_2/mnm (136)", "r²SCAN lattice constants, Å": [4.482, 4.482, 3.11], "r²SCAN bulk modulus, under a uniform stretch with no relaxation, GPa": 290, "supercell": "144 sites, about 13 Å or more from their images", "formation energy, eV per atom": {"r²SCAN": -1.17, "r²SCAN+rVV10": -1.22, "PBEsol": -1.11, "RPBE": -0.84}, "r²SCAN mean Bader charges, e": {"Ru": 1.82, "O": -0.91}}, "traps": "In r²SCAN, the O vacancy binds this guest by 2.62 eV. In r²SCAN, the Ru vacancy binds this guest by 4.23 eV. With vacancies in equilibrium, r²SCAN has at most about 10^-3 of the guests as interstitials at 400 °C. So a measured diffusivity would be that much lower, unless the guest moves faster with vacancies, which wasn't calculated. Such traps lower the effective diffusivity, but not the steady permeation by interstitials.", "values": {"migration barrier along [0 0 1], eV": {"static": {"r²SCAN": 1.03, "r²SCAN+rVV10": 1.04, "PBEsol": 0.92, "RPBE": 0.86}, "with zero-point energies": {"r²SCAN": 1.0, "r²SCAN+rVV10": 1.0, "PBEsol": 0.87, "RPBE": 0.83}}, "migration barrier in all three dimensions, eV": {"static": {"r²SCAN": 1.39, "r²SCAN+rVV10": 1.41, "PBEsol": 1.21, "RPBE": 1.07}, "with zero-point energies": {"r²SCAN": 1.36, "r²SCAN+rVV10": 1.37, "PBEsol": 1.15, "RPBE": 1.04}}, "agreement": "r²SCAN, r²SCAN+rVV10, PBEsol and RPBE put the lowest static barrier from 0.86 to 1.04 eV, a spread of 17% of r²SCAN's value.", "diffusivity in the fastest direction": {"direction, in r²SCAN at 400 °C": "along [0 0 1]", "log₁₀ D, with D in m²/s": {"100 °C": {"r²SCAN": -20.6, "r²SCAN+rVV10": -20.9, "PBEsol": -19.2, "RPBE": -18.5}, "400 °C": {"r²SCAN": -14.5, "r²SCAN+rVV10": -14.7, "PBEsol": -13.8, "RPBE": -13.4}, "800 °C": {"r²SCAN": -11.7, "r²SCAN+rVV10": -11.9, "PBEsol": -11.3, "RPBE": -11.0}}, "activation energy at 400 °C, eV": {"r²SCAN": 1.01, "r²SCAN+rVV10": 1.02, "PBEsol": 0.9, "RPBE": 0.86}, "log₁₀ D₀ at 400 °C, with D₀ in m²/s": {"r²SCAN": -6.9, "r²SCAN+rVV10": -7.1, "PBEsol": -7.0, "RPBE": -7.0}}, "diffusivity in the slowest direction": {"direction, in r²SCAN at 400 °C": "within the (0 0 1) plane", "log₁₀ D, with D in m²/s": {"100 °C": {"r²SCAN": -24.9, "r²SCAN+rVV10": -25.3, "PBEsol": -22.5, "RPBE": -20.8}, "400 °C": {"r²SCAN": -16.6, "r²SCAN+rVV10": -17.0, "PBEsol": -15.4, "RPBE": -14.5}, "800 °C": {"r²SCAN": -12.9, "r²SCAN+rVV10": -13.1, "PBEsol": -12.2, "RPBE": -11.6}}, "activation energy at 400 °C, eV": {"r²SCAN": 1.35, "r²SCAN+rVV10": 1.38, "PBEsol": 1.17, "RPBE": 1.04}, "log₁₀ D₀ at 400 °C, with D₀ in m²/s": {"r²SCAN": -6.5, "r²SCAN+rVV10": -6.7, "PBEsol": -6.7, "RPBE": -6.7}}, "log₁₀ of the permeability in the fastest direction, in atoms m⁻¹ s⁻¹": {"under CH₄ and H₂": {"100 °C": {"r²SCAN": -34.9, "r²SCAN+rVV10": -34.5, "PBEsol": -38.8, "RPBE": -35.7}, "400 °C": {"r²SCAN": -7.3, "r²SCAN+rVV10": -7.1, "PBEsol": -9.5, "RPBE": -7.8}, "800 °C": {"r²SCAN": 5.7, "r²SCAN+rVV10": 5.8, "PBEsol": 4.3, "RPBE": 5.4}}}}, "the lowest form, in r²SCAN": {"form": "The guest lies 1.8 Å from the nearest site, which is one of O.", "guest's nearest atoms' distances, Å": {"O": [1.41, 1.41, 1.41, 1.41]}, "guest's Bader charge, e": 2.08, "guest's Bader volume, Å³": 2.4, "quanta of the guest's vibrations, meV": [108, 112, 112], "relaxation volume, Å³": 10.3, "strain energy of the fixed cell, eV": 0.06, "atoms around the guest (x y z from it, Å)": "O 1.02 0.66 -0.71; O -1.02 -0.66 -0.71; O -0.66 1.02 0.71; O 0.66 -1.02 0.71; Ru -0.05 2.43 -0.84; Ru 0.05 -2.43 -0.84; Ru -2.43 -0.05 0.84; Ru 2.43 0.05 0.84; O 0.91 -1.49 -2.37; O -0.91 1.49 -2.37; O 1.49 0.91 2.37; O -1.49 -0.91 2.37; Ru 2.22 -0.07 -2.36; Ru -2.22 0.07 -2.36; Ru 0.07 2.22 2.36; Ru -0.07 -2.22 2.36; O -3.12 0.88 -0.76; O 3.12 -0.88 -0.76; O 0.88 3.12 0.76; O -0.88 -3.12 0.76"}, "the highest saddle for travel along [0 0 1], in r²SCAN": {"on a hop in which": "an atom of O moves 0.52 Å and the guest moves 0.45 Å", "form": "The guest lies 1.48 Å from the nearest site, which is one of O.", "guest's nearest atoms' distances, Å": {"O": [1.29, 1.29]}, "guest's Bader charge, e": 1.56, "guest's Bader volume, Å³": 3.8, "quanta of the guest's vibrations across the path, meV": [112, 155], "relaxation volume, Å³": 10.8, "strain energy of the fixed cell, eV": 0.07, "atoms around the guest (x y z from it, Å)": "O 0.79 -1.01 0.08; O -1.29 0.08 0.06; Ru 0.02 1.86 0.13; O 0.89 0.89 -1.56; O 0.93 0.96 1.77; O -1.05 -2.01 -1.49; Ru 2.27 -0.50 -1.52; O -1.04 -2.01 1.68; Ru 2.24 -0.47 1.71; Ru -0.20 -2.89 0.09; Ru -2.41 -0.62 -1.54; Ru -2.39 -0.62 1.72; O 3.08 0.34 0.09; O -0.94 2.57 -1.46; O -0.94 2.59 1.67; O -1.45 0.30 -3.04; O 1.39 3.14 0.10; Ru -0.10 1.70 -3.05"}, "the highest saddle for travel in all three dimensions, in r²SCAN": {"on a hop in which": "the guest moves 1.05 Å and an atom of Ru moves 1.04 Å", "form": "The guest lies 1.4 Å from the nearest site, which is one of Ru.", "guest's nearest atoms' distances, Å": {"O": [1.29, 1.3]}, "guest's Bader charge, e": 1.47, "guest's Bader volume, Å³": 4.1, "quanta of the guest's vibrations across the path, meV": [118, 146], "relaxation volume, Å³": 12.0, "strain energy of the fixed cell, eV": 0.09, "atoms around the guest (x y z from it, Å)": "O -1.20 -0.31 -0.36; O 0.59 0.00 1.15; Ru 0.07 1.69 -0.72; O 1.22 -1.67 -0.54; O 0.95 0.57 -2.22; O -0.87 2.23 0.99; Ru 2.34 -1.05 1.07; O -0.94 -2.39 1.07; Ru -2.35 -1.04 1.14; Ru -0.11 1.30 2.62; O -1.48 -0.07 2.64; O 3.08 -0.07 -0.50; Ru 2.21 -0.88 -2.11; O 1.52 2.78 -0.56; Ru -2.26 -0.99 -2.12; Ru -0.05 -3.23 -0.52; O -0.99 2.19 -2.22; O -0.90 -2.36 -2.09"}, "path": {"about": "These hops can be repeated without end, with any steps between forms that differ by under 0.35 Å, which are taken to have no barrier and aren't listed. Energies here are r²SCAN's with the quicker settings, which can be 0.1 eV or more off, over form A, which is the lowest. A form with no energy wasn't fully relaxed in DFT, and its shape may be a learned potential's.", "forms": {"A": {"energy, eV": 0.0, "form": "The guest lies 1.8 Å from the nearest site, which is one of O.", "guest's nearest atoms' distances, Å": {"O": [1.41, 1.41, 1.41, 1.41]}}, "B": {"energy, eV": 0.25, "form": "The guest lies 1.56 Å from the nearest site, which is one of O.", "guest's nearest atoms' distances, Å": {"O": [1.34, 1.35, 1.36]}}, "C": {"energy, eV": 1.05, "form": "The guest lies 1.46 Å from the nearest site, which is one of O.", "guest's nearest atoms' distances, Å": {"O": [1.28, 1.29]}}}, "hops": [{"from": "A", "to": "B", "top, eV": null, "note": "No saddle was shown to join these forms. The path is a learned potential's or a straight one, which DFT checked only by single points."}, {"from": "B", "to": "C", "in which": "an atom of O moves 0.52 Å and the guest moves 0.45 Å", "top, eV": 1.05}, {"from": "C", "to": "B", "in which": "an atom of O moves 0.52 Å and the guest moves 0.45 Å", "top, eV": 1.05}, {"from": "B", "to": "A", "top, eV": null, "note": "No saddle was shown to join these forms. The path is a learned potential's or a straight one, which DFT checked only by single points."}]}, "notes_on_the_results": {"doubts": ["The barrier of a further direction rests on a hop that DFT checked only by single points, as no descent from a saddle confirmed it. No path was found without that hop."]}, "run_times": ["a perfect crystal, relaxed in r²SCAN in VASP, 4 runs (2 to 6 atoms): 68 to 613 s each on 32 vCPUs (AMD EPYC).", "a perfect crystal, relaxed in PBEsol in VASP, 3 runs (2 to 6 atoms): 49 to 317 s each on 32 vCPUs (AMD EPYC).", "a perfect crystal, relaxed in RPBE in VASP, 3 runs (2 to 6 atoms): 35 to 444 s each on 32 vCPUs (AMD EPYC, Intel Xeon).", "a perfect crystal, relaxed in r²SCAN+rVV10 in VASP, 3 runs (2 to 6 atoms): 68 to 562 s each on 32 vCPUs (AMD EPYC, Intel Xeon).", "a reference gas, relaxed in r²SCAN in VASP, with its vibrations, 3 runs (2 to 5 atoms): 197 to 478 s each on 16 vCPUs (AMD EPYC).", "a reference gas, relaxed in PBEsol in VASP, with its vibrations, 3 runs (2 to 5 atoms): 195 to 297 s each on 16 vCPUs (AMD EPYC).", "a reference gas, relaxed in RPBE in VASP, with its vibrations, 3 runs (2 to 5 atoms): 90 to 297 s each on 16 vCPUs (AMD EPYC, Intel Xeon).", "a reference gas, relaxed in r²SCAN+rVV10 in VASP, with its vibrations, 3 runs (2 to 5 atoms): 550 to 2,214 s each on 16 vCPUs (AMD EPYC).", "single points in r²SCAN and r²SCAN+rVV10 in VASP, with Bader charges by critic2, and r²SCAN's levels on the fine mesh, 6 runs (144 to 145 atoms): 7,766 to 15,987 s each on 32 vCPUs (AMD EPYC, Intel Xeon).", "a PBEsol single point in VASP, on the coarse mesh, 6 runs (144 to 145 atoms): 1,091 to 2,313 s each on 16 vCPUs (AMD EPYC, Intel Xeon).", "a RPBE single point in VASP, on the coarse mesh, 6 runs (144 to 145 atoms): 1,504 to 5,504 s each on 16 vCPUs (AMD EPYC, Intel Xeon).", "a search for forms and paths with the learned potential PET-MAD-S 1.6, which only proposes structures (145 atoms): 3,186 s on 8 vCPUs (AMD EPYC).", "a search for forms and paths with the learned potential PET-OMat-S 1.0, which only proposes structures (145 atoms): 2,749 s on 8 vCPUs (AMD EPYC).", "the choice of the next runs, with any further paths from the learned potential PET-MAD-S 1.6, 10 runs: 2 to 340 s each on 4 vCPUs (AMD EPYC, Intel Xeon).", "a r²SCAN single point in VASP, to screen a proposed structure, 82 runs (145 atoms): 707 to 4,379 s each on 16 vCPUs (AMD EPYC, Intel Xeon).", "a r²SCAN relaxation in VASP, with the guest's force constants, 6 runs (145 atoms): 2,332 to 12,986 s each on 32 vCPUs (AMD EPYC).", "a r²SCAN search for a saddle in VASP, with the guest's force constants and a descent to its ends, 7 runs (145 atoms): 3,211 to 25,975 s each on 32 vCPUs (AMD EPYC, Intel Xeon).", "a r²SCAN search for a saddle in VASP, from an elastic band, with the guest's force constants and a descent to its ends, 5 runs (145 atoms): 7,619 to 37,739 s each on 32 vCPUs (AMD EPYC, Intel Xeon).", "PBEsol single points in VASP, with and without spin, 2 runs (145 atoms): 2,621 to 2,727 s each on 16 vCPUs (AMD EPYC)."]}